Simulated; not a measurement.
{"formula": "Na3WO4Cl", "space_group": "P4/nmm", "property": "the gap and the moments in a hybrid functional", "method": {"name": "a hybrid functional, starting from the crystal as relaxed in r²SCAN", "program": "dft", "settings": {"hybrid": "PBE0"}, "run_in": "PBE0", "as_run": ["The DFT code calculated the crystal as relaxed in r²SCAN, with no atom moved, in PBE0, which has 25% exact exchange at every range, with the rest of exchange and correlation from PBE."], "in_general": "Bands and any moments are made self-consistent in the hybrid from the ground state's magnetic order, with atoms held and without spin–orbit coupling. The less a crystal screens, the more exact exchange it needs. In our tests against 125 nonmagnetic solids' measured gaps, HSE06 was mostly nearer where PBE0 gave under 5 eV, which averaged 0.5 too wide. PBE0 was nearer above. Beyond 6.5 eV both fell short. The DFT code gives the levels and the moments, and our own scripts find the band edges among them."}, "notes": ["The DFT code calculated the crystal as relaxed in r²SCAN, with no atom moved, in PBE0, which has 25% exact exchange at every range, with the rest of exchange and correlation from PBE."], "structure": {"origin_choice": 2, "cell": {"a": 7.466, "c": 5.31}, "sites": [["Na", "2c", 0.25, 0.25, 0.3536], ["Na", "4d", 0, 0, 0], ["W", "2b", 0.75, 0.25, 0.5], ["O", "8i", 0.25, 0.5593, 0.298], ["Cl", "2c", 0.25, 0.25, 0.8386]], "relaxed_in": "r²SCAN", "starting_structure": "a measured one from the Crystallography Open Database"}, "values": {"band_gap_by_PBE0_in_eV": 7.02}, "notes_on_the_results": {"notes": ["Band gap (PBE0): 7.02 eV, indirect, from R to Γ. The least direct gap is 7.05 eV, at Γ. r²SCAN's own gap is 5.29 eV, from Z to Γ, and its least direct gap is 5.32 eV."]}, "run_times": {"this_calculation": ["PBE0 single point with band energies (18 atoms, 16 k-points, bands at 1 k-point): 22 s on 16 vCPUs (Intel Xeon)."]}}